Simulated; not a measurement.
{"formula": "VCrNiIr", "space_group": "Pmmm", "property": "electric field gradients and quadrupole couplings", "method": {"name": "r²SCAN", "program": "our DFT code", "known_error": "These runs use our DFT code's usual PAW data, as the ground state did."}, "notes": ["The gradients are for atoms at rest. Vzz is the tensor's principal value of largest size. A coupling is the size of eQVzz/h, for the isotope's tabulated quadrupole moment Q (Stone, IAEA, INDC(NDS)-0833, 2021).", "Spin–orbit coupling is left out, which can move the gradients at and beside Ir. In our tests it moved some heavy elements' by next to nothing, and Bi's in Bi₂Se₃ by over half.", "The gradients are those of the magnetic state, whose order, uneven filling of the orbitals or slight distortion can give a site a gradient or an asymmetry that the structure's symmetry forbids. Where it makes a site's atoms differ, the largest is given. An NQR line leaves out the hyperfine field of that order, which would split it.", "The remaining notes are on the crystal's structure and ground state.", "r²SCAN puts the magnetic metals Cr, Fe and Co too low in energy beside many of their compounds, so one that has been made can seem unstable, most of all where that element is among its competing phases.", "r²SCAN can give a metal moments that are too large, or that the real one lacks, and can choose the wrong order."], "caution": "Some of these results are doubtful; see the notes after them.", "values": {"sites": {"V": {"Vzz_1e21_V_per_m2": -1.59, "asymmetry": 0.64, "isotope": "51V", "quadrupole_coupling_size_MHz": 2.0, "highest_NQR_line_MHz": 0.409}, "Cr": {"Vzz_1e21_V_per_m2": 1.34, "asymmetry": 0.61, "isotope": "53Cr", "quadrupole_coupling_size_MHz": 4.85, "highest_NQR_line_MHz": 2.57}, "Ni": {"Vzz_1e21_V_per_m2": -0.74, "asymmetry": 0.83, "isotope": "61Ni", "quadrupole_coupling_size_MHz": 2.88, "highest_NQR_line_MHz": 1.6}, "Ir": {"Vzz_1e21_V_per_m2": -4.98, "asymmetry": 0.48, "Vzz_axis": "along b", "isotope": "191Ir", "quadrupole_coupling_size_MHz": 98.2, "highest_NQR_line_MHz": 50.9}}}, "structure": {"cell": {"a": 3.636, "b": 3.749, "c": 3.699}, "sites": [["V", "1a", 0, 0, 0], ["Cr", "1f", 0.5, 0.5, 0], ["Ni", "1g", 0, 0.5, 0.5], ["Ir", "1d", 0.5, 0, 0.5]], "relaxed_in": "r²SCAN", "starting_structure": "a calculated one from the Alexandria database"}, "ground_state": {"method": "r²SCAN", "program": "our DFT code", "energy_above_hull_meV_per_atom": 57, "magnetic_order": "ferrimagnetic"}, "notes_on_the_results": {"notes": ["By Löwdin's projections in our DFT code, Ir's d orbitals hold 7.99 electrons, and dxy + dx²−y² − (dxz + dyz)/2 − dz² is −0.02, with z along the axis of Vzz. These counts move charge from anions to cations, so they compare only between sites with like neighbours, and to about 0.03 electron. A positive imbalance makes Vzz more positive, but uneven p orbitals, which aren't counted, often outweigh it.", "The gradient at Ir is less sure than the known error says.", "The gradient at Ni is less sure than the known error says. In our repeats of gradients over 0.3 × 10²¹ V/m² that passed our other checks, our DFT code's and VASP's sizes differed by over a quarter at 17 of 48 sites of Ni, against 4% of the sites of most other elements.", "At V, Cr and Ni, a coarser mesh of k-points may change the gradient by up to a quarter, or by 0.04 × 10²¹ V/m² where it is small.", "Where the asymmetry is near 1, Vzz's sign and axis say little."]}, "run_times": {"this_property": ["Our DFT code, r²SCAN single point with electric field gradients (4 atoms, 19,404 k-points, spin-polarised): 2.2 min on 16 vCPUs (Intel Xeon).", "Our DFT code, r²SCAN single point with electric field gradients on a coarser k-mesh as a check (4 atoms, 7,680 k-points, spin-polarised): 2.6 min on 16 vCPUs (Intel Xeon).", "Our DFT code, r²SCAN single point (4 atoms, 4,056 k-points, spin-polarised): 62 s on 16 vCPUs (AMD EPYC).", "Together these used 93 vCPU-minutes."]}}